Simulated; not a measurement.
{"formula": "CuCo(SO4)2", "space_group": "P2_1/c", "property": "magnetic ordering temperature, exchange couplings and magnons", "method": {"name": "r²SCAN+U (U = 2.3 eV on Co) fit to collinear orders' energies, with a classical Monte Carlo", "program": "The DFT code and UppASD 6.0.2", "known_error": "On oxides and fluorides with a U it was mostly too low, and came within a quarter of the measured ordering temperature for 7 of 9 in our first test but only 1 of 11 in a second, where it gave 0.1 to 2 times the measured one, and it was far too high for a ferromagnetic iodide."}, "notes": ["The couplings are from the energies of collinear orders, with the relaxed crystal held. 20 runs were made, in cells of up to 48 atoms. The k-meshes have 24 to 36 points.", "The magnons are from linear spin-wave theory without anisotropy.", "This fit gave KCuF₃ five times its measured temperature, so with spins on Cu its temperatures may be far too high.", "The Curie–Weiss temperature is much rougher than an ordering temperature, and can have the wrong sign where couplings compete.", "A coupling's neighbours are the number of such pairs that an atom of its first site has, on average.", "With a U the couplings and magnons may still be too strong. Classical spins order too low, which can hide that in the temperature.", "The remaining notes are on the crystal's structure and ground state.", "r²SCAN+U can choose the wrong magnetic order, or give one to a crystal that really has none."], "caution": "The crystal's structure or ground state is in some doubt; see the notes after the results.", "values": {"neel_temperature_K": 31, "mean_field_temperature_K": 46, "curie_weiss_temperature_K": -27, "model_keeps_the_order": true, "magnon_bandwidth_meV": 28, "fastest_magnon_speed_km_per_s": 4.8, "slowest_magnon_speed_km_per_s": 2.0, "mean_spins_with_what_they_induce_μB": {"Cu": 1.0, "Co": 3.0}, "chief_couplings": [{"pair": "Cu–Co", "distance_Å": 3.39, "neighbours": 2, "spins": "opposed", "J_meV": 0.08}, {"pair": "Cu–Co", "distance_Å": 4.87, "neighbours": 4, "spins": "parallel", "J_meV": -0.1}, {"pair": "Cu–Co", "distance_Å": 5.66, "neighbours": 2, "spins": "opposed", "J_meV": -2.16}, {"pair": "Cu–Cu", "distance_Å": 5.81, "neighbours": 4, "spins": "opposed", "J_meV": -2.55}, {"pair": "Co–Co", "distance_Å": 5.81, "neighbours": 4, "spins": "opposed", "J_meV": 0.04}, {"pair": "Co–Co", "distance_Å": 6.05, "neighbours": 4, "spins": "opposed", "J_meV": -0.9}]}, "structure": {"cell": {"a": 4.843, "b": 8.45, "c": 7.97, "beta": 122.2}, "sites": [["Cu", "2a", 0, 0, 0], ["Co", "2d", 0.5, 0, 0.5], ["S", "4e", 0.1903, 0.1828, 0.7283], ["O", "4e", 0.1201, 0.6365, 0.9486], ["O", "4e", 0.1873, 0.1379, 0.2412], ["O", "4e", 0.2355, 0.1231, 0.915], ["O", "4e", 0.4685, 0.1316, 0.716]], "relaxed_in": "r²SCAN+U (U = 2.3 eV on Co)", "starting_structure": "a guess, made by putting other elements into another crystal's structure, and relaxing or resizing it with learned potentials"}, "ground_state": {"method": "r²SCAN+U", "program": "dft", "energy_above_hull_meV_per_atom": 0, "magnetic_order": "antiferromagnetic"}, "notes_on_the_results": {"notes": ["They are fitted to E = −Σ J e·e over pairs of unit vectors, so a positive J favours parallel spins. There are 12 couplings, out to 6.8 Å, which take in those of longer bonds. Of the couplings, 5 are too small to tell from none, and taken as none. The fit has no separate term for one bond within that reach. The fit misses the energies by 0.03 meV per spin, where those energies span 11 meV per spin.", "All of one atom's couplings add up to: Cu +14.0, Co +7.20 meV. In such a sum each counts as positive where it favours this order. In the model, parallel spins lie 11 meV per spin above this order, with the structure held.", "In the model this order is stable against every small turn, so no spiral, canting or other order lies lower.", "With the same couplings, quantum spins that all had one S would have mean-field and Curie–Weiss temperatures (S + 1)/S times as large as these classical ones. But the model's moments differ in size, and if the real spins do too, no such factor holds.", "The remaining notes are on the crystal's structure and ground state.", "The crystal has moments on Cu, which has no U, and in our tests on such compounds the gap in r²SCAN+U was typically a third of HSE06's."]}, "run_times": {"this_property": ["r²SCAN+U single point, 18 runs (spin-polarised): from 12 s (24 atoms, 36 k-points) to 2.5 min (48 atoms, 24 k-points) on 16 vCPUs, summing to 17 min.", "r²SCAN+U single point, 2 runs (24 atoms, 36 k-points, spin-polarised): 53 to 84 s each on 4 vCPUs (AMD EPYC).", "UppASD, classical Heisenberg Monte Carlo temperature scan with the model's ground state and spin waves (4 spins and 28 couplings per cell, supercells of some thousands of spins): 21 s on 16 vCPUs (AMD EPYC).", "Together these used 4.7 vCPU-hours."]}}